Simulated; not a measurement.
{"formula": "K3Ag3P2", "space_group": "R-3m", "property": "refractive index and optical absorption", "method": {"name": "r²SCAN+rVV10 by independent particles, moved to HSE06's gap, without excitons, local fields, phonons or spin–orbit coupling", "program": "dft", "known_error": "In our tests on 54 crystals with direct gaps over 1.2 eV, it missed the refractive index measured below the gap by 3% on average, while Abbe numbers were about a quarter too high, and absorption near the edge was often only half the measured."}, "notes": ["The onsets share the error of HSE06's gap. In our tests on 80 compounds of Cu or Ag, HSE06 missed the measured gap by 0.35 eV on average, and was usually too narrow.", "Coordinates of k are in the reciprocal axes of the conventional cell.", "The remaining notes are on the crystal's structure and ground state.", "The gap in r²SCAN+rVV10 is typically 20 to 30% too narrow, by our tests."], "caution": "Some of these results are doubtful; see the notes after them.", "structure": {"cell": {"a": 5.868, "c": 20.694}, "sites": [["K", "3a", 0, 0, 0], ["K", "6c", 0, 0, 0.4068], ["Ag", "9d", 0.5, 0, 0.5], ["P", "6c", 0, 0, 0.2524]], "relaxed_in": "r²SCAN+rVV10", "starting_structure": "a calculated one, made by putting other elements into a structure from the Materials Project or the Crystallography Open Database and relaxing it with the learned potential PET-OMat"}, "values": {"refractive_index_at_long_wavelengths": 2.73, "electronic_permittivity": 7.44, "refractive_index_at_589_nm": 3.41, "refractive_index_at_589_nm_by_polarisation": {"across c": 3.63, "along c": 2.96}, "birefringence_at_long_wavelengths": 0.191, "birefringence_at_589_nm": 0.666, "abbe_number": null, "onset_of_direct_absorption_at_1_per_μm_eV": 1.74, "onset_above_band_gap_eV": 0.02, "onset_of_direct_absorption_at_10_per_μm_eV": 2.25, "direct_absorption_at_589_nm_per_μm": 6.9, "efficiency_of_an_ideal_solar_cell_0.5_μm_thick_by_direct_absorption_percent": 27.8}, "ground_state": {"method": "r²SCAN+rVV10", "program": "dft", "energy_above_hull_meV_per_atom": 0, "magnetic_order": "none"}, "notes_on_the_results": {"notes": ["Every transition is moved up by 0.38 eV, which makes the least direct gap 1.73 eV, as in HSE06. That is also its band gap.", "The transition across r²SCAN+rVV10's least direct gap, at the zone-boundary point k = (0, 0, 1.5), is allowed: its Kane energy 2|p|²/m is 3.59 eV, as a mean over polarisations (5.4 across c and 0.00 along c). That is summed over the 2 transitions within about 0.03 eV of the lowest.", "Some polarisation reaches 1 per μm at 1.73 eV, and at 2.66 eV all of them do, a spread of 0.93 eV. By axis, it is first reached at 1.73 eV across c and 2.66 eV along c.", "Up to 9 eV, the mean ε₂, smoothed by 0.1 eV, has peaks of 11 at 3.2 eV and 13 at 4.2 eV.", "Light of 589 nm lies above the direct gap, so the index there is the real part of a complex one, which we haven't tested and which can change fast with the wavelength. The mean index rises by 0.1209 from 656 to 486 nm, for an Abbe number of 20.0, which doesn't count, since the crystal absorbs at or near those wavelengths.", "Sunlight (AM1.5G) offers 21.8 mA/cm² above the band gap of 1.73 eV, of which a film 500 nm thick on a mirror, with no reflection at its front, absorbs 21.1. With only the radiative loss of a perfect absorber with that gap, a film's efficiency would be 27.8%."]}, "run_times": {"this_property": ["HSE06 single point with band energies (8 atoms, 108 k-points, bands at 2 k-points): 16 s on 16 vCPUs (AMD EPYC).", "r²SCAN+rVV10 single point with independent-particle optics (8 atoms, 108 k-points, 85 bands, k·p interpolation between the k-points): 22 s on 4 vCPUs (Intel Xeon).", "r²SCAN+rVV10 single point with independent-particle optics (8 atoms, 108 k-points, 1 k-point for the optics, 13 empty bands): 24 s on 4 vCPUs (Intel Xeon).", "Together these used 7.3 vCPU-minutes."]}}